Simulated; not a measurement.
{"formula": "FeSi2", "space_group": "P4/mmm", "property": "dilute substitutional solute", "of": {"solute": "P"}, "method": {"name": "r²SCAN supercell, relaxed in a fixed cell and corrected for its strain", "program": "dft", "known_error": "In pure non-magnetic metals, plain r²SCAN missed 22 measured heats of solution by 0.13 eV on average and up to 0.5, 32 changes of volume by 0.6 Å³ and up to 3.8, with transition metals' the worst, and 18 bindings with a vacancy by 0.07 eV and up to 0.2, and all three heats at saturation were 0.3 to 0.7 eV too high; no compound was checked; no magnet was checked in this functional."}, "notes": ["Those differ slightly, which adds to the error of any difference between the runs, and can by itself fail a check.", "One atom of P took the place of one of Si or Fe in a ferromagnetic supercell of 54 atoms that repeats every 9.5 Å, and the atoms were relaxed in the fixed cell. Each of two unlike sites was calculated.", "The remaining notes are on the crystal's structure and ground state.", "A real form can lie above another if it is made at high pressure or temperature. DFT can also misrank two forms, as r²SCAN puts rutile above anatase, and hcp Co above bcc.", "r²SCAN puts the magnetic metals Cr, Fe and Co too low in energy beside many of their compounds, so one that has been made can seem unstable, most of all where that element is among its competing phases."], "caution": "Some of these results are doubtful; see the notes after them.", "structure": {"cell": {"a": 2.684, "c": 5.102}, "sites": [["Fe", "1a", 0, 0, 0], ["Si", "2h", 0.5, 0.5, 0.2708]], "relaxed_in": "r²SCAN", "starting_structure": "a calculated one from the Materials Project"}, "values": {"heat_of_solution_from_its_element_eV": null, "heat_of_solution_at_saturation_eV": null, "change_of_volume_Å3_per_solute_atom": null}, "ground_state": {"method": "r²SCAN", "program": "dft", "energy_above_hull_meV_per_atom": 71, "magnetic_order": "ferromagnetic", "kind_of_order_is_decided_in_this_method": false}, "notes_on_the_results": {"notes": ["With the P on Si, a check fails. It changes the moments of atoms over 5.1 Å away by up to 0.4 μB, so the supercell has left the crystal's magnetic state. So the numbers below are only as calculated, and none counts as a value.", "Its heat of solution on Si is 0.37 eV, counted from black P (space group Cmce; measured enthalpies usually start from red P or else from white P, which lies higher). That is for the growth of the host that favours the solute most, with a chemical potential, counted from the element at 0 K, of −0.09 eV for Si, in equilibrium with solid FeSi from the Materials Project. The heat would be 3.63 eV on Fe, in the growth that favours each. So those differences needn't be site preferences. The P prefers the site of Si to that of Fe by 3.44 eV where the host is grown poorest in Si, and the site of Si to that of Fe by 3.18 eV where it is poorest in Fe. At saturation the heat on Si is 0.78 eV, with chemical potentials, counted from the elements at 0 K, of −0.40 eV for P and −0.07 eV for Si, in equilibrium with solid FeSi₄P₄ from the Materials Project and solid FeP from the Materials Project. The higher the heat at saturation, the less dissolves.", "With the P on Si, relaxing moves the nearest atoms: 6 Si by 0.02 Å outwards on average; 4 Fe by 0.02 Å inwards. The P ends 0.05 Å off the site, and as nearest neighbours has 4 Fe at 2.30 Å and 6 Si at 2.35 to 2.73 Å. By the cell's stress and the host's bulk modulus, each atom of P would shrink the crystal by 0.4 Å³, or 3% of a mean atom's volume. The P has next to no moment. It changes the crystal's net moment by +0.78 μB.", "With the P on Fe, a check fails. It changes the moments of atoms over 5.1 Å away by up to 0.7 μB, so the supercell has left the crystal's magnetic state. That bears only on a much dearer site's figure.", "No site between the atoms was calculated. Each cell was relaxed again after the P had been pushed 0.3 Å off its place, so that no symmetry could hold it. That lowered the cell's energy by 0.58 eV for the lone P on Fe, and the results above are for that form. A lower form may still have been missed. Zero-point motion and the entropy of vibrations are left out.", "The remaining notes are on the crystal's structure and ground state.", "The crystal lies 71 meV per atom above another structure of this formula, a measured one (COD 2106045) in space group Cmce.", "The magnetic order is undecided, since the lowest states are too close to rank with confidence. DFT often gives a metal weak moments that the real one lacks, so this one's may not be real."]}, "run_times": {"this_property": ["Choice of a supercell: 2 s on 16 vCPUs (Intel Xeon).", "r²SCAN single point, 3 runs (3 atoms, 3,888 k-points, spin-polarised): 10 to 13 s each on 4 vCPUs, summing to 35 s.", "r²SCAN single point, 3 runs (54 atoms, 6×6×6 k-mesh, spin-polarised): 70 s to 3.8 min each on 16 vCPUs (AMD EPYC), summing to 6.8 min.", "r²SCAN relaxation in a fixed cell, 4 runs (54 atoms, 3×3×3 k-mesh, spin-polarised): from 37 s (7 steps) to 1.7 min (9 steps) on 16 vCPUs (AMD EPYC), summing to 4.1 min.", "r²SCAN single point (54 atoms, 6×6×6 k-mesh, spin-polarised): 3.0 min on 16 vCPUs (AMD EPYC).", "r²SCAN relaxation in a fixed cell, 3 runs (54 atoms, 3×3×3 k-mesh, spin-polarised): from 87 s (5 steps) to 4.1 min (12 steps) on 16 vCPUs (AMD EPYC), summing to 7.6 min.", "r²SCAN single point, 2 runs (54 atoms, 6×6×6 k-mesh, spin-polarised): 4.1 to 5.7 min each on 16 vCPUs (AMD EPYC).", "Together these used 8.4 vCPU-hours.", "Its runs, timed or not, include those on the perfect crystal, but not any shared ones behind its elements' energies and its competing phases."]}}